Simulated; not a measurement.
{"formula": "SrTaO2N", "space_group": "Cc", "property": "large polarons", "method": {"name": "r²SCAN, by Fröhlich's model and Feynman's solution of it, from the band masses, the Born charges and the vibrations at Γ", "program": "dft", "known_error": "In our tests on six simple semiconductors and halides, the electrons' coupling lay within 20% of the value that follows from measurements in five (listed by Devreese, arXiv:cond-mat/0004497) and was half of it in CuCl (whose measured phonon we took from memory), and holes, edges of d or f bands and compounds of Pb, Bi or Po weren't tested."}, "notes": ["Spin–orbit coupling is left out. Where an edge is made of the levels of Ta, other than s levels, it can change that carrier's mass severalfold, and the other values change with the mass.", "Masses are in electron masses, at the polar phonons' energy from each band edge, and α is the Fröhlich coupling. The model leaves out short-range forces, which can trap a carrier whatever its α.", "The remaining notes are on the crystal's structure and ground state.", "The gap in r²SCAN is typically 20 to 30% too narrow, by our tests."], "structure": {"cell": {"a": 9.792, "b": 5.763, "c": 5.744, "beta": 125.68}, "sites": [["Sr", "4a", 0, 0.2493, 0], ["Ta", "4a", 0.2479, 0.2666, 0.7511], ["O", "4a", 0.2151, 0.0046, 0.4352], ["O", "4a", 0.4929, 0.1993, 0.971], ["N", "4a", 0.267, 0.4959, 0.0048]], "relaxed_in": "r²SCAN", "starting_structure": "a calculated one from the Open Quantum Materials Database"}, "values": {"electron_frohlich_coupling": 1.59, "electron_polaron_binding_meV": 115, "electron_polaron_mass_m_e": 0.81, "hole_frohlich_coupling": 2.8, "hole_polaron_binding_meV": 204, "hole_polaron_mass_m_e": 2.2, "mean_longitudinal_polar_phonon_meV": 71}, "ground_state": {"method": "r²SCAN", "program": "dft", "energy_above_hull_meV_per_atom": 0, "magnetic_order": "none"}, "notes_on_the_results": {"notes": ["ε∞ is 6.08 and ε₀ is 66.1, and 1/ε∞ − 1/ε₀, as a mean over directions, is 0.150. The longitudinal polar modes that screen most lie between 51 and 109 meV.", "Electrons, at Γ: the conductivity mass is 0.59, and α uses ⟨√m⟩² = 0.55. Summed over the polar modes, α is 1.59, and with a mean phonon of 71 meV the length √(ħ/2mω) is 9.9 Å. The polaron is bound by 115 meV, and its mass is 0.81.", "Holes, at Γ: the conductivity mass is 0.88, and α uses ⟨√m⟩² = 1.5. Summed over the polar modes, α is 2.80, and with a mean phonon of 70 meV the length √(ħ/2mω) is 5.9 Å. That is only a few atomic spacings, so the model's values are rough, and the carrier may well trap itself and hop. The polaron is bound by 204 meV, and its mass is 2.2. With the band's anisotropy, the coupling adds to the polaron's mass, to first order, as α = 4.32 would in a round band. By direction and band, the masses run from about 0.35 to 24 or more, so one mass stands for them only roughly.", "Each band within 0.12 eV of an edge is calculated out to 0.4 Å⁻¹ from it, and interpolated smoothly between the calculated directions. The conductivity mass is from the carriers' mean squared speed in those bands, by Boltzmann's weights. Their kT is set to two fifths of the phonons' energy, so that a parabolic band's current would be carried at that energy.", "For the coupling and the range of masses, a band is taken as a parabola in each direction, which understates α and the polaron's mass where it flattens further out. Where it doesn't reach the phonons' energy, the parabola is fitted where it comes nearest to that, and is rough. In the coupling, a split-off band counts by its Boltzmann factor at 300 K, or is left out if it's over 0.04 eV away and flat in some direction. A polaron's mass is the conductivity mass times the factor that Feynman's whole solution gives for the ellipsoid that best fits its band.", "The remaining notes are on the crystal's structure and ground state.", "The crystal's relaxation began in space group P1 with 10 atoms in the primitive cell, and ended within 0.03 Å of the higher symmetry of space group Cc."]}, "run_times": {"this_property": ["r²SCAN DFPT Γ-point phonons, permittivity and Born charges with their ground state (10 atoms, 5×5×5 k-mesh, further k-points of its own for the field's response): 48 s on 16 vCPUs (AMD EPYC).", "r²SCAN DFPT Γ-point phonons with their ground state (10 atoms, 8×8×8 k-mesh): 60 s on 16 vCPUs (AMD EPYC).", "r²SCAN single point with band energies (10 atoms, 4×4×4 k-mesh, bands at 189 k-points): 5 s on 16 vCPUs (AMD EPYC).", "r²SCAN single point with band energies (10 atoms, 4×4×4 k-mesh, bands at 190 k-points): 19 s on 4 vCPUs (Intel Xeon).", "Together these used 31 vCPU-minutes."]}}